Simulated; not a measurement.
{"formula": "LaFe2GeP", "space_group": "I4mm", "property": "magnetocrystalline anisotropy and orbital moments", "method": {"name": "r²SCAN with spin–orbit coupling, in the projected form, by second variation, summed by tetrahedra, without the spins' canting", "program": "dft", "known_error": "On 20 ferromagnetic metals in our tests, given their measured structures and orders, it had the measured easy direction for 16 and the anisotropy constant within a factor of two for 10, but another order can reverse its sign. r²SCAN has no unique form for spins that can tilt. On 60 random magnets with small cells, in the DFT code but with smearing, older PAW data and coarser k-meshes, the spin–orbit part in its multicollinear form, which we trust less, differed from the projected form's by a median of 21%, and had the other sign for 6."}, "notes": ["In the calculated order, spins are opposed in half of the Fe–Fe pairs at 2.85 Å and in all at 4.03 Å. The real crystal's pattern can be another.", "The anisotropy is for 0 K, and includes the dipolar energy. We haven't tested the orbital moments against measurements.", "The remaining notes are on the crystal's structure and ground state.", "r²SCAN puts the magnetic metals Cr, Fe and Co too low in energy beside many of their compounds, so one that has been made can seem unstable, most of all where that element is among its competing phases.", "r²SCAN can give a metal moments that are too large, or that the real one lacks, and can choose the wrong order."], "caution": "The crystal's structure or ground state is in some doubt; see the notes after the results.", "values": {"anisotropy_constant_MJ_per_m3": 0.59, "anisotropy_energy_meV_per_magnetic_atom": 0.16, "easy_axis": "[1 −1 0]", "hard_axis": "c", "direction_is_clear_of_the_k_point_error": true, "orbital_moments_μB": {"spins along [1 −1 0]": {"Fe": 0.071}, "spins along [110]": {"Fe": 0.064}}}, "structure": {"cell": {"a": 4.027, "c": 10.695}, "sites": [["La", "2a", 0, 0, 0], ["Fe", "4b", 0, 0.5, 0.2374], ["Ge", "2a", 0, 0, 0.3619], ["P", "2a", 0, 0, 0.6341]], "relaxed_in": "r²SCAN", "starting_structure": "a calculated one, made by putting other elements into a structure from the Materials Project or the Crystallography Open Database and relaxing it with the learned potential PET-OMat"}, "ground_state": {"method": "r²SCAN", "program": "dft", "energy_above_hull_meV_per_atom": 110, "magnetic_order": "antiferromagnetic"}, "notes_on_the_results": {"notes": ["Spin–orbit coupling is added to the collinear state by second variation. In r²SCAN the spin moments within atomic spheres are Fe ±2.44 μB.", "The easiest direction is [1 −1 0]. Spins along [110] cost 0.159 meV per magnetic atom more, and along c, the hardest, 0.177. The barrier between the first two is K = 0.59 MJ/m³, to within about 0.04 from the k-points and how they are summed. The order has less symmetry than the crystal, and this is for the domain whose spins are reversed by the shortest step along [1 −1 1] and kept by that along [111].", "In meV per magnetic atom, the energy along [110] less that along [1 −1 0] is made of +0.071 from spin–orbit coupling in second variation with smearing, +0.019 from removing the smearing and +0.069 from the dipolar fields between the atoms (without a sample's shape). Half the change in each element's spin–orbit energy is La +0.002, Fe +0.048, Ge +0.020, P −0.001. That splits what two elements cause together equally between them, and would add up to the first part if second order were exact.", "Orbital moments are means over a site's atoms, projected on orthogonalised (Löwdin) atomic orbitals, in second variation, and positive where parallel to the atom's spin.", "The dipolar part is summed over the spin density of the run without spin–orbit coupling. It leaves out each atom's field on itself, taking an atom to be all the points that lie nearest to it. With touching spheres as the atoms, it would be +0.063 meV per magnetic atom, in place of +0.069.", "In its projected form, r²SCAN sees the spin density only along the direction that is being tested, so a tilt of the spins away from that direction has no exchange field. Symmetry lets the spins cant when they lie along some of these directions. The projected form leaves out the energy of that canting, which can exceed the whole anisotropy, and reverse its sign.", "The finest k-mesh has 2,048 points. The directions' energies are summed on it by tetrahedra, which have no smearing but converge more slowly with the k-mesh. The density, the spin and orbital moments and the elements' shares have a Gaussian smearing of 0.1 eV. The PAW data and the cutoff, of 561 eV, are the defaults of the DFT code.", "The remaining notes are on the crystal's structure and ground state.", "In its magnetic order, a distortion strains the crystal by up to 1.4%, which is averaged out in the structure that is given."]}, "run_times": {"this_property": ["r²SCAN single point (10 atoms, 256 k-points, spin-polarised): 31 s on 4 vCPUs (Intel Xeon).", "NumPy and SciPy, dipolar sum over the spin density: 4 s on 4 vCPUs (Intel Xeon).", "r²SCAN single point with force-theorem magnetic anisotropy, continued from the converged state, 2 runs (10 atoms, 256 k-points, spin-polarised): 2.5 min and 8.6 min (2,048-point k-mesh for the non-self-consistent bands) on 4 vCPUs (Intel Xeon).", "Together these used 47 vCPU-minutes."]}}